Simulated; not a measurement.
{"formula": "Sr2ZrVO6", "space_group": "Pnma", "property": "magnetic ground state among collinear orders", "method": {"name": "r²SCAN+U (U = 1 eV on V)", "program": "dft", "known_error": "On oxides and halides with a U in our tests, it told rightly whether a magnet has a net moment or is an antiferromagnet in 158 of 184, missed measured ordered moments by 0.3 μB on average, and gave an order to 10 of 11 that really have none. Its competing phases and elements may have used any of our builds. Put on one zero, their energies agreed within 0.13 meV per atom in nine of ten, but about one magnetic run in fifty ended in another state."}, "notes": ["The moments are spins alone, and a site's is that within a sphere whose radius is about 0.4 of its atom's shortest bond.", "A label such as O4 counts that element's sites, in the structure's order.", "A U can give moments to a compound with one d electron that really has none, as it does the metal SrVO₃, and VO₂, whose ions really pair."], "caution": "Some of these results are doubtful; see the notes after them.", "values": {"magnetic_order": "antiferromagnetic", "kind_of_order_is_decided_in_this_method": true, "net_moment_μB_per_formula_unit": 0.0, "site_moments_μB": {"V": [0.76, -0.76], "O4": [0.03, -0.03]}, "list_of_orders": [{"order": "the ground state's order (spins opposed in half of the V–V pairs at 5.63 Å, 1/3 at 5.66 Å and all at 5.70 Å)", "energy_meV_per_magnetic_atom": -7.9}, {"order": "spins opposed in 3/4 of the V–V pairs at 5.63 Å, 1/3 at 5.66 Å and all at 5.70 Å", "energy_meV_per_magnetic_atom": -4.9}, {"order": "spins opposed in none of the V–V pairs at 5.63 Å, all at 5.66 Å and all at 5.70 Å", "energy_meV_per_magnetic_atom": -2.0}, {"order": "spins opposed in half of the V–V pairs at 5.63 Å, half at 5.66 Å and half at 5.70 Å", "energy_meV_per_magnetic_atom": -1.6}, {"order": "spins opposed in all of the V–V pairs at 5.63 Å, half at 5.66 Å and half at 5.70 Å", "energy_meV_per_magnetic_atom": -1.3}, {"order": "parallel spins", "energy_meV_per_magnetic_atom": 0}]}, "structure": {"cell": {"a": 11.258, "b": 8.061, "c": 5.638}, "sites": [["Sr", "8d", 0.1243, 0.0003, 0.2464], ["Zr", "4c", 0.3753, 0.25, 0.2473], ["V", "4c", 0.1259, 0.25, 0.7459], ["O", "4c", 0.0004, 0.25, 0.5296], ["O", "4c", 0.0074, 0.25, 0.0073], ["O", "4c", 0.2406, 0.25, 0.4871], ["O", "4c", 0.2462, 0.25, 0.9684], ["O", "8d", 0.1252, 0.006, 0.7393]], "relaxed_in": "r²SCAN+U (U = 1 eV on V)", "starting_structure": "a calculated one from the Materials Project"}, "ground_state": {"method": "r²SCAN+U", "program": "dft", "energy_above_hull_meV_per_atom": 26}, "notes_on_the_results": {"notes": ["By their coarse meshes of k-points, the list's energies can be several meV off.", "Another structure of this formula, one from the Materials Project in space group P2_1/m, lies 8 meV per atom below the crystal.", "Spins are opposed in half of the V–V pairs at 5.63 Å and in 1/3 at 5.66 Å. The spins form (100) layers 2.8 Å apart, two up and two down.", "This is the lowest state found from 13 collinear starts. The list's distances and energies, per V, are from rougher runs with fewer k-points, on the structure relaxed from parallel spins. With the full k-points, and relaxed only where that promised a gain, this state lies 7.9 meV per V below parallel spins. Relaxing this order promised next to no gain, so its structure is the one to which the parallel start relaxed. The list leaves out further states, from −1.5 up.", "The electrons with a U may settle in several states, and this is the lowest that a search found in this cell."]}}